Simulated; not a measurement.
{"fragment": "SiH3SiH", "formula": "Si2H4", "face": "MnP-type RhSi(011)", "about": "Part of a network of reactions for the thermal atomic layer deposition of RhSi on itself. The slab was cut from the crystal at rev-vdW-DF2's lattice (a = 5.570, b = 3.107, c = 6.393 Å), and is 7.0 Å thick, with its lowest 50% of atoms held and Si outermost. In rev-vdW-DF2 it had the lowest surface energy of 38 endings of 9 low-index faces that aren't polar, each in its smallest cell, at chemical potentials midway between those of the film's equilibria with its two neighbouring solids. In rev-vdW-DF2's tests of this slab with Cl, CO and an adatom, a finer k-mesh than the energies' moved an energy of adsorption by up to 0.02 eV (1.2%), and more held layers by 0.05 eV (3.8%), where the percentages are of those energies' mean size. The film is taken to be this form of the crystal, though it may grow in another, or be amorphous.", "method": "Plane-wave PAW DFT. rev-vdW-DF2 made the structures and vibrations, from starts that learned potentials proposed, and r²SCAN+rVV10, optB88-vdW and RPBE are single points on those structures. optB88-vdW is close kin to rev-vdW-DF2, so their agreement shows little, and RPBE has no dispersion, so it binds large fragments too weakly. A star marks what is adsorbed. Each fragment is alone in its cell on a clean face, where a film that grows is crowded and rough. Energies are electronic, with no zero-point energy unless they say so. The slab is Rh48Si48, with its lowest 48 atoms held, in a cell of 1.58 nm² by 25 Å, with a dipole correction. Its k-mesh is 2×2 shifted for structures and 2×2 shifted for energies, which are extrapolated from a Gaussian smearing of 0.2 eV. Each energy had a search for lower electronic states. rev-vdW-DF2's also tested for a magnet, and the other methods have spin only where it found one. Free molecules and solids were relaxed in rev-vdW-DF2 too, in cells and meshes of their own, and each method has one cutoff for them and the slab. Atoms count as bonded within 1.22 times the sum of their covalent radii plus 0.1 Å, and hollows of different stacking aren't told apart. Wavenumbers are with the slab held still, so by the reduced mass the stretch of a bond to one of its atoms is too low, by up to about half where that atom is much the lighter.", "search": "The learned potential PET-MAD relaxed 40 starts, which were made by docking it at random sites. It then tried 16 changes to the lowest. Another learned potential relaxed 96 more starts. DFT relaxed 5 of the proposed structures.", "known_errors": ["Against 9 binding energies of H, O and small molecules on Ru, Rh and Ir, derived from measurements, the mean absolute error was 0.33 eV (29% of the mean size) in rev-vdW-DF2, 0.49 (43%) in r²SCAN+rVV10, 0.33 (29%) in optB88-vdW and 0.29 (25%) in RPBE. In rev-vdW-DF2, all of them were too strong. RPBE's error is mostly that of NH₃ and two alkanes, which it binds too weakly or not at all. In rev-vdW-DF2, 7 differences between them of over 0.2 eV (0.61 on average) were 25% off, and 100% had the right sign. So rev-vdW-DF2 missed our pass mark (0.2 eV and 25%, with differences under 50% off and 85% right in sign). Trends between faces are barely tested. No measured case had a halogen, a precursor or a large ligand, or was on Mo or a compound.", "A random 75 early fragments were searched again, about three times as hard and from another seed. In rev-vdW-DF2 that found a state over 0.1 eV lower (3% of a mean formation energy) in 6 of them, by at most 0.8 eV. The larger ones among them had had about 50 to 65 starts on PET-MAD, where later ones have 112."], "first_starts_that_became_something_else_on_PET-MAD": {"SiH2SiH* + H*": 6}, "formation_energy_eV": {"reaction": "2 SiH4(g) → SiH3SiH* + 2 H2(g)", "rev-vdW-DF2": -1.37, "r²SCAN+rVV10": -1.44, "optB88-vdW": -1.15, "RPBE": -0.54, "range": "0.90 eV, 80% of their mean size (0.29 eV without RPBE)", "signs": "agree"}, "in_rev-vdW-DF2": {"bonded": "Si to 2 Rh and 1 Si; Si to 1 Rh and 1 Si; H to 1 Rh", "bonds_to_the_slab_Å": {"Si1–Rh(s)": [2.4, 2.42], "Si1–Si(s)": [2.69], "Si3–Rh(s)": [2.48], "Si3–Si(s)": [2.78], "H5–Rh(s)": [1.7]}, "own_bonds_Å": {"Si1–H2": 1.51, "Si1–Si3": 2.44, "Si3–H4": 1.5, "Si3–H5": 1.76, "Si3–H6": 1.5}, "bader_charge_e": 0.41, "bader_charges_e": {"Si1": 0.96, "H2": -0.63, "Si3": 1.7, "H4": -0.65, "H5": -0.35, "H6": -0.63}, "work_function_eV": {"clean": 4.84, "with_it": 4.81}, "d_band_centre_of_the_bonded_atoms_when_clean_eV": -2.07, "largest_move_of_a_slab_atom_Å": 0.23, "wavenumbers_cm-1": "109 143 196 221 290 361 384 449 499 581 620 687 909 947 1590 2056 2090 2093", "poses_and_their_eV_above_it_on_the_structures_mesh": [["Si to 2 Rh and 1 Si; Si to 1 Rh and 1 Si; H to 1 Rh", 0.0], ["Si to 2 Rh; Si to 1 Rh; H to 1 Rh", 0.19], ["Si to 2 Rh", 0.29]], "structure_Å": "Si1 0.00 0.00 1.29; H2 0.30 0.82 2.51; Si3 -1.51 -1.82 1.88; H4 -2.46 -1.38 2.95; H5 -2.53 -3.07 1.18; H6 -0.60 -2.82 2.53; Rh(s) -0.45 1.24 -0.74; Rh(s) 1.55 -0.70 -0.41; Si(s) -2.41 0.12 0.09; Rh(s) -2.58 -2.26 -0.31"}, "doubts": ["Some of these results are doubtful; see the notes after them."], "notes_on_the_results": {"doubts": ["In DFT 1 of its 5 starts didn't stay whole, and the lowest of those became SiH2SiH* + H*, so this minimum may be a high and short-lived one, whose energy is no guide to how strongly the face binds it."]}, "run_times": ["a search for a fragment's poses with the learned potential PET-MAD (102 atoms): 217 s on 16 vCPUs (AMD EPYC).", "relaxations with a learned potential, and not DFT (102 atoms): 9 s on one shared H100.", "rev-vdW-DF2 relaxation of a slab, 6 runs (96 to 102 atoms): 34 to 291 s each on 16 vCPUs (AMD EPYC, Intel Xeon).", "rev-vdW-DF2 single point on a slab, with a search for lower electronic states, 3 runs (96 to 102 atoms): 30 to 690 s each on 16 vCPUs (AMD EPYC, Intel Xeon).", "r²SCAN+rVV10 single point on a slab, with a search for lower electronic states, 2 runs (96 to 102 atoms): 138 to 148 s each on 16 vCPUs (AMD EPYC).", "optB88-vdW single point on a slab, with a search for lower electronic states, 2 runs (96 to 102 atoms): 26 to 125 s each on 16 vCPUs (AMD EPYC, Intel Xeon).", "RPBE single point on a slab, with a search for lower electronic states, 2 runs (96 to 102 atoms): 19 to 33 s each on 16 vCPUs (AMD EPYC, Intel Xeon).", "rev-vdW-DF2 force constants of an adsorbate by finite differences in the DFT code (102 atoms): 878 s on 16 vCPUs (Intel Xeon)."]}